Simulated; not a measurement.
{"formula": "YAu7Al5", "space_group": "Imm2", "property": "relaxed structure and formation energy", "method": {"name": "r²SCAN", "program": "our DFT code", "known_error": "On alloys and other crystals with few anions or none in our tests, it missed measured formation enthalpies by 0.05 eV per atom and volumes by 1.5% on average. Its competing phases and elements may have used any of our builds. Put on one zero, their energies agreed within 0.13 meV per atom in nine of ten, but about one magnetic run in fifty ended in another state."}, "notes": ["A learned potential took the relaxation's first steps, and DFT finished it. No distortion of lower symmetry was looked for, except any that an order of spins or orbitals brings, so the crystal may be unstable against one.", "The values with spin–orbit coupling rest on a further run, with no atom moved. All the others leave it out. In our tests on six compounds, our DFT code and VASP differed by 0.01 eV per atom on average in the coupling's effect on the formation energy.", "The hull is built from a list of measured and predicted phases of these elements, in the same method. Most of those were relaxed by a learned potential and then loosely by DFT, which in a few left the potential's cell as it was.", "In our tests the cohesive energies of 22 transition metals missed by 0.4 eV per atom on average, and a compound carries its elements' errors in proportion.", "The states at the Fermi level are averaged over about 0.1 eV.", "A label such as Au1 counts that element's sites, in the structure's order.", "The formation energy is relative to hcp Y (ferromagnetic in r²SCAN, unlike the real metal; the moments lower that metal by about 40 meV per Y atom), fcc Au and fcc Al.", "Our list of phases has no other structure of this formula, so none was compared."], "values": {"formation_energy_eV_per_atom": -0.516, "energy_above_hull_meV_per_atom": 40, "cohesive_energy_eV_per_atom": 4.06, "band_gap_eV": 0.0, "states_at_fermi_level_per_eV_per_atom": 0.23, "unenhanced_sommerfeld_coefficient_mJ_per_K2_per_mol_of_atoms": 0.55, "density_g_per_cm3": 11.73, "volume_Å3_per_atom": 17.45, "magnetic_order": "none", "formation_energy_with_spin_orbit_eV_per_atom": -0.536, "band_gap_with_spin_orbit_eV": 0.0, "states_at_fermi_level_with_spin_orbit_per_eV_per_atom": 0.25, "dimensions_of_bonding": 3, "is_polar": true, "nearest_neighbours_Å": {"Au–Al": 2.6, "Y–Au": 2.85}, "neighbours": {"Y": "10 Au at 2.85 to 3.42 Å and 10 Al (4 at 3.43, 2 at 3.51 and 4 at 3.56 Å)", "Au1": "6 Al (4 at 2.78 and 2 at 2.82 Å), 1 Y at 2.85 Å and 3 Au (1 at 3.16 and 2 at 3.38 Å)", "Au2": "4 Al at 2.75 Å, 9 Au (2 at 2.88, 3 at 3.16 and 4 at 3.54 Å) and 1 Y at 2.94 Å", "Au3": "4 Al at 2.62 Å, 6 Au (2 at 2.85, 2 at 2.88 and 2 at 2.95 Å) and 2 Y at 3.42 Å [distorted icosahedron]", "Au4": "5 Al (2 at 2.60, 1 at 2.67 and 2 at 2.76 Å), 5 Au at 2.85 to 3.38 Å and 2 Y at 3.27 Å", "Au5": "5 Al (2 at 2.65, 1 at 2.69 and 2 at 2.83 Å), 8 Au (4 at 2.95 to 3.10 and 4 at 3.50 to 3.54 Å) and 1 Y at 3.07 Å", "Al1": "6 Au (2 at 2.67, 2 at 2.69 and 2 at 2.82 Å) and 4 Al at 2.76 Å", "Al2": "7 Au at 2.60 to 2.83 Å, 3 Al (1 at 2.69, 1 at 2.76 and 1 at 2.79 Å) and 1 Y at 3.43 Å"}, "lowest_mixture_of_other_formulas": [{"formula": "Y2Au9Al3", "space_group": "C2/c", "share_of_atoms": 0.538, "formation_energy_eV_per_atom": -0.651, "structure_is_from": "Alexandria"}, {"formula": "AuAl2", "space_group": "Fm-3m", "share_of_atoms": 0.335, "formation_energy_eV_per_atom": -0.483, "structure_is_from": "the Materials Project"}, {"formula": "Au7Al4", "space_group": "P2_1/m", "share_of_atoms": 0.127, "formation_energy_eV_per_atom": -0.349, "structure_is_from": "our own calculations"}], "energy_above_that_mixture_meV_per_atom": 40}, "structure": {"cell": {"a": 5.483, "b": 9.242, "c": 8.956}, "sites": [["Y", "2a", 0, 0, 0], ["Au", "2a", 0, 0, 0.3184], ["Au", "2a", 0, 0, 0.6715], ["Au", "2b", 0, 0.5, 0.2709], ["Au", "4d", 0, 0.3091, 0.5206], ["Au", "4d", 0, 0.3325, 0.9901], ["Al", "2b", 0, 0.5, 0.7447], ["Al", "8e", 0.2452, 0.2567, 0.2563]], "relaxed_in": "r²SCAN", "before_relaxation": {"source": "a calculated one from the Alexandria database", "space_group": "Imm2", "cell": {"a": 5.548, "b": 9.301, "c": 9.027}, "sites": [["Y", "2a", 0, 0, 0], ["Au", "2a", 0, 0, 0.3191], ["Au", "2a", 0, 0, 0.6708], ["Au", "2b", 0, 0.5, 0.2737], ["Au", "4d", 0, 0.3085, 0.5224], ["Au", "4d", 0, 0.3341, 0.9905], ["Al", "2b", 0, 0.5, 0.7443], ["Al", "8e", 0.2448, 0.257, 0.2577]]}}, "notes_on_the_results": {"notes": ["No lower state came from starting with parallel spins."]}, "run_times": {"relaxation_and_ground_state": ["The learned potential PET-MAD, first guess at the structure, which DFT may not use (13 atoms): 13 s on 4 vCPUs (Intel Xeon).", "Our DFT code, r²SCAN single point, 4 runs (13 atoms): from 24 s (160 k-points, light settings) to 58 s (160 k-points, spin-polarised, light settings) on 4 vCPUs (Intel Xeon), summing to 2.7 min.", "Our DFT code, r²SCAN single point (13 atoms, 384 k-points): 12 s on 16 vCPUs (AMD EPYC).", "Our DFT code, r²SCAN relaxation (13 atoms, 180 k-points, 6 steps): 14 s on 16 vCPUs (AMD EPYC).", "Our DFT code, r²SCAN single point with band energies (13 atoms, 180 k-points, bands at 182 k-points): 17 s on 16 vCPUs (AMD EPYC).", "Our DFT code, r²SCAN single point with density of states (13 atoms, 128 k-points, 1,024-point k-mesh for the density of states): 9 s on 16 vCPUs (AMD EPYC).", "Our DFT code, r²SCAN+SOC single point with density of states (13 atoms, 128 k-points, 1,024-point k-mesh for the density of states): 34 s on 16 vCPUs (AMD EPYC).", "Together these used 34 vCPU-minutes."]}}